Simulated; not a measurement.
{"series": "Guests put into the same voids of amorphous Ta₄N, in which only the guest changes", "guest": "P", "host": "amorphous Ta₄N", "what": "One extra P atom, put in turn into each cell's roomiest void and the roomiest that lies 4.5 Å or more from that, and the lowest way that was found out of the place in which it comes to rest. That can be the site of a host atom, which it has pushed away. These are single hops, often uphill or with neighbours moving too, and not a path across the film.", "method": "Plane-wave PAW DFT in our DFT code, in neutral cells at the host's own lattice, with a Gaussian smearing of 0.1 eV and no vibrational terms. r²SCAN relaxed the atoms to about 0.025 eV/Å, and ran climbing-image elastic bands to 0.06, at the one k-point (¼, ¼, ¼) and without the program's default test that a top has only one unstable direction. Its energies are single points with a search for lower electronic states, on a shifted 2×2×2 mesh, with a smooth cutoff centred on 510 eV, and are extrapolated to no smearing. PBEsol and RPBE have the same structures, scaled to the host's volume in that functional, with no relaxation or search of their own, so a very low barrier can come out negative. They start from r²SCAN's state, or for a foreign guest from V to Ni afresh, with a moment on it.", "search": "The learned potential PET-MAD-S 1.6 let the guest fall, up to six times, to any lower state that it found within 2 Å or behind a barrier under 0.3 eV. It then pulled it in up to 16 directions until it rested in a well 2 Å or more away, and relaxed up to six of those paths. r²SCAN ran up to four of the lowest. From r²SCAN's start, another learned potential then made bands to up to 32 points around the guest, and r²SCAN ran up to three of the lowest. Where r²SCAN met a lower start, both searches proposed again from there, for up to six rounds in all. r²SCAN's lowest band from the last start that moves the guest 1.8 Å or more is given, with any that ends in a well preferred.", "definitions": "The solution energy is the cell's with the guest, less the host's and that of an atom of the guest's element. Where the host relaxed to a lower state once the guest was taken out, that state is the reference (host_settled_by_eV). The barrier is the path's top over its start, and the top over the element is the sum of those two. Any settling of the glass along the path counts in its top and end. An element's reference is its crystal, relaxed in each functional: black P, which swells by over 30% in RPBE. A rate is (kT/h) exp(−barrier/kT), with that prefactor assumed, for a guest that is already at the start. It ignores the hop back, and so is no rate of diffusion. Neighbours lie within 0.45 Å of the sum of the two covalent radii. Charges and volumes are Bader's, and are null where the program warned of unstable basins at or beside the guest, and for Be, whose charges proved erratic. Moments are Hirshfeld's, and in a host that is otherwise no magnet a small one on the cell alone may be an artefact. atoms_near lists those within 3.6 Å of the guest, by their x, y and z from it in Å. band is at the one k-point, and gives each image's distance of the guest from its start in Å, and its energy in eV. Of the other bands, an unfinished one was usually stopped as too high, so its top is no saddle, and one to no well ends under 0.05 eV below its top. band's_warnings are the program's own codes. estimated_change_at_a_relaxed_volume_eV comes from the pressures and the bulk modulus, and isn't included in any value.", "lab_check": "This missed its check. It rests on three loose measurements of Cu's activation energy, with a mark of 25% on average. The last probably includes the energy of solution, and our mean top over the element is 58% under it. We found no value that we could use for amorphous Ta–N, Ta–Si–N, Ti–Si–N, W–N or a carbide. In 32 scored cases in metallic glasses the same barrier was on average 53% off, and too low in all. So these single hops' barriers and rates shouldn't be taken for those of long-range diffusion. No solution energy was checked.", "known_errors": "Sites differ, so in nitrides and carbides a case's mean solution energy has a standard error of about 0.24 eV (34% of its typical size), and its mean barrier one of 0.23 eV (18%). In other hosts those are 0.16 eV (26%) and 0.18 eV (16%). A missed path leaves a barrier too high, and a missed site leaves a solution energy too high and usually its barrier too low. A settling of the glass that no run exposed counts as binding, and leaves a solution energy too low. The later rounds of the search lowered the first round's top by over 0.1 eV in 161 of 791 voids. In 5% of hops the motion across the top is chiefly the host's, so the barrier of the guest's own step may differ. In 15 cases, a search twice as hard from another seed moved 90 solution energies by a mean of 0.24 eV (31% of their mean size): 22 down and 14 up by over 0.1 eV, and at worst by 2.0. It moved 88 barriers by a mean of 0.29 eV (22% of their mean size): 22 down and 24 up by over 0.1 eV, and at worst by 2.5. It moved those 15 cases' mean barriers by a mean of 0.16 eV (12% of their mean size). Going from the one k-point to the mesh moved 1309 barriers of voids and vacancies by a mean of 0.05 eV (5% of their mean size), and a 3×3×3 mesh then moved 16 voids' barriers by a mean of 0.02 eV (1% of their mean size). VASP's r²SCAN, on the same structures, differed from 23 barriers by a mean of 0.005 eV (0.5% of their mean size). The test of a top's order left 13 voids' barriers unchanged, 12 of them in metallic glasses. Three more, in trial cells of nitrides, gave no comparison, as the repeat found a lower start. No larger cell was tried.", "the_host": {"cells": "3 periodic cells with no surface, chosen from four or five for a low energy and no strong Bragg peak, though so small a cell can be partly ordered or demixed. Learned potentials quenched them from the melt (NEP89, under 1 GPa, at about 200 K/ps; PET-MAD-S 1.6 at about 300 K/ps), with springs to keep hot anions from pairing. The learned PET-MAD-S 1.6 annealed each briefly and kept whichever of 650 or more local disturbances, swaps of unlike atoms among them, lowered it, and r²SCAN relaxed it to about zero stress. Such a glass can still settle further, and a deposited film can be more porous, less pure or crystalline.", "atoms_in_a_cell": {"N": 20, "Ta": 80}, "in_r²SCAN_without_spin": {"density_g_cm3": 15.5, "one_cell's_rough_bulk_modulus_GPa": 220, "states_at_the_Fermi_level_per_eV_and_atom": 0.56, "mean_Bader_charges_e": {"N": -1.79, "Ta": 0.45}}}, "over_the_voids": {"solution_energy_eV": {"count": 6, "mean": {"r²SCAN": -2.5, "PBEsol": -2.58, "RPBE": -2.2}, "r²SCAN's_range": [-3.86, -1.33], "r²SCAN's_standard_error": 0.38, "methods'_agreement_beyond_0.05_eV": {"on_each_member's_sign": {"agree": 6, "disagree": 0}, "on_each_pair's_order": {"agree": 15, "disagree": 0}}}, "barrier_eV": {"count": 6, "mean": {"r²SCAN": 2.23, "PBEsol": 2.23, "RPBE": 2.03}, "r²SCAN's_range": [0.76, 3.0], "r²SCAN's_standard_error": 0.33, "methods'_agreement_beyond_0.05_eV": {"on_each_member's_sign": {"agree": 6, "disagree": 0}, "on_each_pair's_order": {"agree": 15, "disagree": 0}}}, "top_over_the_element_eV": {"count": 6, "mean": {"r²SCAN": -0.28, "PBEsol": -0.35, "RPBE": -0.17}, "r²SCAN's_range": [-0.86, 0.23], "r²SCAN's_standard_error": 0.18, "methods'_agreement_beyond_0.05_eV": {"on_each_member's_sign": {"agree": 5, "disagree": 0, "too_close_to_tell": 1}, "on_each_pair's_order": {"agree": 13, "disagree": 1, "too_close_to_tell": 1}}}}, "voids": [{"cell": 1, "solution_energy_eV": {"r²SCAN": -2.07, "PBEsol": -2.25, "RPBE": -1.82}, "barrier_eV": {"r²SCAN": 2.02, "PBEsol": 2.18, "RPBE": 1.85}, "top_over_the_element_eV": {"r²SCAN": -0.05, "PBEsol": -0.07, "RPBE": 0.03}, "end_over_start_eV": {"r²SCAN": 0.01, "PBEsol": 0.01, "RPBE": -0.11}, "log10_of_the_hop's_rate_per_s": {"100 °C": {"r²SCAN": -14.4, "PBEsol": -16.5, "RPBE": -12.1, "spread": 4.4}, "400 °C": {"r²SCAN": -2.0, "PBEsol": -3.2, "RPBE": -0.7, "spread": 2.5}}, "in_r²SCAN": {"start's_distance_from_the_void_Å": 0.8, "at_the_start": {"neighbours": {"Ta": {"count": 9, "shortest_Å": 2.54, "mean_Å": 2.76}}, "charge_e": -1.51, "volume_Å³": 18.5, "moment_μB": 0.0, "atoms_near": "Ta -1.11 -2.15 0.78; Ta 1.27 2.03 0.86; Ta -1.08 0.16 -2.41; Ta 2.64 -0.27 -0.39; Ta -1.37 2.32 -0.14; Ta -2.84 -0.13 -0.28; Ta -1.19 0.51 2.55; Ta 0.70 -1.94 -2.10; Ta 1.30 -1.07 2.53; N 0.98 1.02 2.82; N -2.67 1.27 1.20; Ta 1.15 2.30 -2.07; Ta 1.67 -2.84 0.24; N 2.22 -0.33 -2.43; N -0.75 -1.59 2.85; N 0.31 3.49 -0.46"}, "host_atoms_displaced_over_1_Å_at_the_start": {"N": 2}, "rise_in_the_cell's_pressure_on_insertion_GPa": 1.22, "estimated_change_at_a_relaxed_volume_eV": {"solution_energy": -0.03, "barrier": -0.06}, "at_the_top": {"neighbours": {"Ta": {"count": 9, "shortest_Å": 2.37, "mean_Å": 2.75}}, "charge_e": -1.5, "volume_Å³": 18.8, "moment_μB": 0.0, "atoms_near": "Ta 0.39 -2.30 0.40; Ta 0.64 1.83 -1.37; Ta -0.91 2.11 0.88; Ta -2.37 -0.50 0.89; Ta 1.02 -0.87 -2.51; Ta -0.47 0.23 2.87; Ta 1.73 1.80 1.72; Ta -1.94 1.10 -2.11; Ta 3.11 0.27 -0.27; N 2.68 -0.14 1.72; N -1.73 -2.63 0.54; N -3.44 0.16 -0.89"}, "moving_most_across_the_top": "the guest", "at_the_end": {"neighbours": {"Ta": {"count": 8, "shortest_Å": 2.39, "mean_Å": 2.57}}, "charge_e": -1.7, "volume_Å³": 17.6, "moment_μB": 0.0}, "jump_Å": 3.39, "neighbours_left_behind": 6, "other_atoms_that_moved_over_1_Å": ["N 3.4", "N 1.5", "Ta 1.3", "Ta 1.2"], "band": [[0.0, 0.0], [0.1, 0.89], [0.4, 0.41], [0.4, 0.62], [0.6, 0.63], [1.4, 1.06], [2.0, 1.51], [2.6, 2.12], [3.0, 1.67], [3.2, 0.42], [3.4, 0.12]], "other_bands'_tops_eV": ["2.70 (unfinished)", "2.72 (unfinished)", "2.92 (unfinished)", "3.04 (unfinished)"], "moved_with_spin": false, "rise_in_the_cell's_pressure_from_start_to_top_GPa": 0.88}}, {"cell": 1, "solution_energy_eV": {"r²SCAN": -2.66, "PBEsol": -2.73, "RPBE": -2.3}, "barrier_eV": {"r²SCAN": 2.81, "PBEsol": 2.79, "RPBE": 2.61}, "top_over_the_element_eV": {"r²SCAN": 0.15, "PBEsol": 0.06, "RPBE": 0.31}, "end_over_start_eV": {"r²SCAN": 2.71, "PBEsol": 2.74, "RPBE": 2.52}, "log10_of_the_hop's_rate_per_s": {"100 °C": {"r²SCAN": -25.1, "PBEsol": -24.8, "RPBE": -22.3, "spread": 2.8}, "400 °C": {"r²SCAN": -7.9, "PBEsol": -7.8, "RPBE": -6.4, "spread": 1.5}}, "in_r²SCAN": {"start's_distance_from_the_void_Å": 0.9, "at_the_start": {"neighbours": {"Ta": {"count": 8, "shortest_Å": 2.49, "mean_Å": 2.58}}, "charge_e": -1.66, "volume_Å³": 17.4, "moment_μB": 0.0, "atoms_near": "Ta -0.08 2.17 -1.21; Ta -1.45 -1.45 1.43; Ta 2.30 0.50 -0.89; Ta -1.31 1.81 1.31; Ta 0.49 -2.46 -0.79; Ta -0.43 -0.57 -2.54; Ta -2.56 0.17 -0.63; Ta 1.18 0.35 2.35; N 0.32 -2.72 1.27; N 2.48 -1.77 -1.11; N -2.35 2.19 -1.01; Ta 2.67 -2.01 0.99"}, "host_atoms_displaced_over_1_Å_at_the_start": {}, "rise_in_the_cell's_pressure_on_insertion_GPa": 0.93, "estimated_change_at_a_relaxed_volume_eV": {"solution_energy": -0.02, "barrier": -0.05}, "at_the_top": {"neighbours": {"Ta": {"count": 7, "shortest_Å": 2.33, "mean_Å": 2.52}}, "charge_e": -1.66, "volume_Å³": 17.5, "moment_μB": 0.0, "atoms_near": "Ta -2.26 0.37 0.40; Ta -0.85 0.45 -2.15; Ta 2.00 1.21 0.34; Ta 0.82 -1.32 1.79; Ta 1.59 -1.16 -1.61; Ta -0.44 1.41 2.27; Ta -0.34 2.97 -0.15; Ta -1.80 -2.79 0.41; N -0.62 2.51 -2.42; N -3.02 0.53 -1.81"}, "moving_most_across_the_top": "the guest", "at_the_end": {"neighbours": {"Ta": {"count": 7, "shortest_Å": 2.28, "mean_Å": 2.48}}, "charge_e": -1.74, "volume_Å³": 17.3, "moment_μB": 0.0}, "jump_Å": 2.24, "neighbours_left_behind": 4, "other_atoms_that_moved_over_1_Å": [], "band": [[0.0, 0.0], [0.1, 0.2], [0.2, 0.3], [0.7, 1.02], [1.1, 1.86], [1.6, 2.46], [1.9, 2.78], [2.1, 2.71], [2.2, 2.66]], "other_bands'_tops_eV": ["2.79", "2.81", "2.81", "3.42 (unfinished)"], "moved_with_spin": false, "rise_in_the_cell's_pressure_from_start_to_top_GPa": 0.87}}, {"cell": 2, "solution_energy_eV": {"r²SCAN": -1.86, "PBEsol": -1.97, "RPBE": -1.65}, "barrier_eV": {"r²SCAN": 2.1, "PBEsol": 2.3, "RPBE": 1.9}, "top_over_the_element_eV": {"r²SCAN": 0.23, "PBEsol": 0.33, "RPBE": 0.25}, "end_over_start_eV": {"r²SCAN": 1.59, "PBEsol": 1.63, "RPBE": 1.51}, "log10_of_the_hop's_rate_per_s": {"100 °C": {"r²SCAN": -15.4, "PBEsol": -18.2, "RPBE": -12.7, "spread": 5.5}, "400 °C": {"r²SCAN": -2.5, "PBEsol": -4.1, "RPBE": -1.1, "spread": 3.0}}, "in_r²SCAN": {"start's_distance_from_the_void_Å": 0.4, "at_the_start": {"neighbours": {"Ta": {"count": 7, "shortest_Å": 2.5, "mean_Å": 2.64}}, "charge_e": -1.38, "volume_Å³": 18.5, "moment_μB": 0.0, "atoms_near": "Ta -1.73 -1.67 -0.68; Ta 1.39 -1.69 -1.43; Ta 2.06 -0.78 1.44; Ta 2.18 1.08 -1.03; Ta -2.30 1.12 0.74; Ta -0.17 2.60 -0.73; Ta -0.79 -0.92 2.47; N -1.02 1.28 2.34; N 1.18 0.04 -2.60; N 2.38 1.23 1.33; N -2.68 -0.99 1.42; Ta 0.91 1.33 3.05; N 0.94 -2.31 2.40; N -2.14 -0.48 -2.76; Ta 0.12 -3.47 0.75"}, "host_atoms_displaced_over_1_Å_at_the_start": {"N": 1}, "rise_in_the_cell's_pressure_on_insertion_GPa": 1.49, "estimated_change_at_a_relaxed_volume_eV": {"solution_energy": -0.05, "barrier": -0.25}, "at_the_top": {"neighbours": {"Ta": {"count": 5, "shortest_Å": 2.38, "mean_Å": 2.46}}, "charge_e": -1.33, "volume_Å³": 19.1, "moment_μB": 0.0, "atoms_near": "Ta 1.36 1.94 0.28; Ta -0.66 1.54 -1.76; Ta -0.12 -2.41 0.29; Ta -0.71 0.30 2.31; Ta -2.22 -0.88 -1.01; N -0.66 -1.52 -2.13; N -1.12 -1.80 2.39; N 2.71 -0.76 -1.72; Ta 1.19 -1.76 -2.65; Ta -3.13 1.40 0.64"}, "moving_most_across_the_top": "the guest", "at_the_end": {"neighbours": {"Ta": {"count": 7, "shortest_Å": 2.39, "mean_Å": 2.58}}, "charge_e": -1.62, "volume_Å³": 19.2, "moment_μB": 0.0}, "jump_Å": 2.73, "neighbours_left_behind": 4, "other_atoms_that_moved_over_1_Å": ["N 1.4", "Ta 1.2", "Ta 1.0"], "band": [[0.0, 0.0], [0.1, 0.68], [0.1, 0.42], [0.7, 0.81], [1.4, 1.33], [1.6, 1.54], [1.6, 1.81], [1.9, 2.13], [2.4, 1.86], [2.6, 1.63], [2.7, 1.53]], "other_bands'_tops_eV": ["2.70 (unfinished)", "3.94 (unfinished)", "4.56 (unfinished)"], "moved_with_spin": false, "rise_in_the_cell's_pressure_from_start_to_top_GPa": 2.18}}, {"cell": 2, "solution_energy_eV": {"r²SCAN": -3.86, "PBEsol": -3.84, "RPBE": -3.44}, "barrier_eV": {"r²SCAN": 3.0, "PBEsol": 2.89, "RPBE": 2.71}, "top_over_the_element_eV": {"r²SCAN": -0.86, "PBEsol": -0.95, "RPBE": -0.73}, "end_over_start_eV": {"r²SCAN": 2.91, "PBEsol": 2.83, "RPBE": 2.63}, "log10_of_the_hop's_rate_per_s": {"100 °C": {"r²SCAN": -27.7, "PBEsol": -26.1, "RPBE": -23.8, "spread": 3.9}, "400 °C": {"r²SCAN": -9.3, "PBEsol": -8.5, "RPBE": -7.2, "spread": 2.1}}, "in_r²SCAN": {"start's_distance_from_the_void_Å": 0.3, "at_the_start": {"neighbours": {"Ta": {"count": 9, "shortest_Å": 2.5, "mean_Å": 2.65}}, "charge_e": -1.71, "volume_Å³": 17.6, "moment_μB": 0.0, "atoms_near": "Ta 1.83 -0.22 -1.68; Ta -2.26 -0.82 0.81; Ta -1.00 1.89 1.40; Ta 2.04 1.00 1.22; Ta -0.40 -2.27 -1.21; Ta 0.58 2.48 -0.69; Ta 1.50 -2.01 1.04; Ta -2.25 1.16 -1.09; Ta 0.30 -0.37 2.94; Ta -0.44 0.87 -3.12"}, "host_atoms_displaced_over_1_Å_at_the_start": {}, "rise_in_the_cell's_pressure_on_insertion_GPa": 0.93, "estimated_change_at_a_relaxed_volume_eV": {"solution_energy": -0.02, "barrier": -0.08}, "at_the_top": {"neighbours": {"Ta": {"count": 7, "shortest_Å": 2.42, "mean_Å": 2.62}}, "charge_e": -1.54, "volume_Å³": 18.8, "moment_μB": 0.0, "atoms_near": "Ta 1.05 -0.98 1.95; Ta -1.26 2.04 -0.50; Ta 0.79 -2.11 -1.01; Ta 0.98 1.00 -2.10; Ta -1.86 0.03 1.78; Ta 2.77 0.48 0.13; Ta -1.46 -0.79 -2.58; N -1.20 1.24 -2.54; Ta 1.58 1.68 2.41; Ta -3.27 -0.65 -0.52"}, "moving_most_across_the_top": "the guest", "at_the_end": {"neighbours": {"Ta": {"count": 7, "shortest_Å": 2.38, "mean_Å": 2.58}}, "charge_e": -1.63, "volume_Å³": 18.6, "moment_μB": 0.0}, "jump_Å": 2.64, "neighbours_left_behind": 5, "other_atoms_that_moved_over_1_Å": ["Ta 1.8", "Ta 1.5"], "band": [[0.0, 0.0], [0.2, 0.26], [0.3, 0.69], [0.4, 1.38], [0.6, 1.97], [0.7, 2.19], [1.2, 2.44], [1.6, 2.62], [1.9, 2.86], [2.2, 3.06], [2.6, 3.0]], "other_bands'_tops_eV": ["3.77 (unfinished)", "3.77 (unfinished)", "3.81 (unfinished)", "3.81 (unfinished)", "4.21 (unfinished)"], "moved_with_spin": false, "rise_in_the_cell's_pressure_from_start_to_top_GPa": 1.17}}, {"cell": 3, "solution_energy_eV": {"r²SCAN": -3.22, "PBEsol": -3.26, "RPBE": -2.83}, "barrier_eV": {"r²SCAN": 2.65, "PBEsol": 2.62, "RPBE": 2.46}, "top_over_the_element_eV": {"r²SCAN": -0.57, "PBEsol": -0.64, "RPBE": -0.37}, "end_over_start_eV": {"r²SCAN": 2.58, "PBEsol": 2.57, "RPBE": 2.41}, "log10_of_the_hop's_rate_per_s": {"100 °C": {"r²SCAN": -22.9, "PBEsol": -22.5, "RPBE": -20.4, "spread": 2.5}, "400 °C": {"r²SCAN": -6.7, "PBEsol": -6.5, "RPBE": -5.3, "spread": 1.4}}, "in_r²SCAN": {"start's_distance_from_the_void_Å": 0.1, "at_the_start": {"neighbours": {"Ta": {"count": 8, "shortest_Å": 2.53, "mean_Å": 2.58}}, "charge_e": -1.71, "volume_Å³": 17.5, "moment_μB": 0.0, "atoms_near": "Ta 1.56 1.67 -1.08; Ta -0.48 0.10 -2.48; Ta 1.35 -2.10 -0.55; Ta -1.58 -1.96 -0.45; Ta -2.20 0.47 1.24; Ta -0.27 2.25 1.25; Ta -0.37 -1.57 2.08; Ta 2.21 0.09 1.46; N 0.00 2.20 -2.54; Ta -1.51 2.96 -1.20; N 1.41 -0.89 3.14"}, "host_atoms_displaced_over_1_Å_at_the_start": {"N": 1}, "rise_in_the_cell's_pressure_on_insertion_GPa": 0.76, "estimated_change_at_a_relaxed_volume_eV": {"solution_energy": -0.01, "barrier": -0.06}, "at_the_top": {"neighbours": {"Ta": {"count": 7, "shortest_Å": 2.53, "mean_Å": 2.67}}, "charge_e": -1.42, "volume_Å³": 19.1, "moment_μB": 0.0, "atoms_near": "Ta 1.52 2.01 0.23; Ta -0.47 1.33 -2.10; Ta -1.45 -1.77 1.07; Ta 1.49 -1.89 0.88; Ta -2.56 0.34 -0.49; Ta 2.19 -0.12 -1.73; Ta 0.45 -2.58 -1.72; N -0.02 3.19 -0.89; N 0.01 -3.34 0.34; Ta -2.16 0.64 2.56; Ta -1.79 2.94 0.25; N 3.28 1.03 -0.31; Ta -0.19 2.31 2.63"}, "moving_most_across_the_top": "the guest", "at_the_end": {"neighbours": {"Ta": {"count": 7, "shortest_Å": 2.47, "mean_Å": 2.61}}, "charge_e": -1.54, "volume_Å³": 19.2, "moment_μB": 0.0}, "jump_Å": 1.98, "neighbours_left_behind": 4, "other_atoms_that_moved_over_1_Å": ["Ta 1.5", "Ta 1.0"], "band": [[0.0, 0.0], [0.1, 0.11], [0.1, 0.41], [0.2, 0.97], [0.6, 1.84], [0.9, 2.37], [1.4, 2.63], [2.0, 2.55]], "other_bands'_tops_eV": ["3.49 (unfinished)", "3.49 (unfinished)", "3.57 (unfinished)", "3.68 (unfinished)", "3.68 (unfinished)"], "moved_with_spin": false, "rise_in_the_cell's_pressure_from_start_to_top_GPa": 1.04}}, {"cell": 3, "solution_energy_eV": {"r²SCAN": -1.33, "PBEsol": -1.42, "RPBE": -1.14}, "barrier_eV": {"r²SCAN": 0.76, "PBEsol": 0.62, "RPBE": 0.63}, "top_over_the_element_eV": {"r²SCAN": -0.56, "PBEsol": -0.8, "RPBE": -0.51}, "end_over_start_eV": {"r²SCAN": 0.42, "PBEsol": 0.33, "RPBE": 0.42}, "log10_of_the_hop's_rate_per_s": {"100 °C": {"r²SCAN": 2.6, "PBEsol": 4.6, "RPBE": 4.4, "spread": 2.0}, "400 °C": {"r²SCAN": 7.4, "PBEsol": 8.5, "RPBE": 8.4, "spread": 1.1}}, "in_r²SCAN": {"start's_distance_from_the_void_Å": 0.4, "at_the_start": {"neighbours": {"Ta": {"count": 8, "shortest_Å": 2.35, "mean_Å": 2.62}}, "charge_e": -1.48, "volume_Å³": 16.9, "moment_μB": 0.0, "atoms_near": "Ta -0.04 0.80 -2.21; Ta 1.42 -0.60 1.79; Ta -1.26 2.13 0.06; Ta -0.93 -2.33 0.49; Ta 2.21 1.52 0.14; Ta 2.01 -1.20 -1.48; Ta -1.06 -0.07 2.58; N -2.54 -0.98 0.96; Ta -2.66 -0.45 -1.22; N 0.63 -2.80 -0.91; N 0.69 3.03 0.50; Ta -0.69 -2.42 -2.45; Ta 0.86 2.28 2.55"}, "host_atoms_displaced_over_1_Å_at_the_start": {}, "rise_in_the_cell's_pressure_on_insertion_GPa": 1.57, "estimated_change_at_a_relaxed_volume_eV": {"solution_energy": -0.05, "barrier": -0.01}, "at_the_top": {"neighbours": {"Ta": {"count": 8, "shortest_Å": 2.42, "mean_Å": 2.65}}, "charge_e": -1.5, "volume_Å³": 17.9, "moment_μB": 0.0, "atoms_near": "Ta 1.37 -0.54 1.92; Ta -0.26 0.22 -2.40; Ta -1.27 2.15 0.23; Ta -0.92 -2.30 0.82; Ta 2.17 1.53 0.32; Ta 1.89 -1.34 -1.44; Ta -2.73 -0.41 -0.90; Ta -1.08 -0.03 2.78; N -2.54 -0.96 1.24; N 0.55 -2.88 -0.63; N 0.69 3.02 0.66; Ta -0.99 -2.78 -1.99"}, "moving_most_across_the_top": "Ta, 2.4 Å from the guest", "at_the_end": {"neighbours": {"Ta": {"count": 8, "shortest_Å": 2.42, "mean_Å": 2.6}}, "charge_e": -1.7, "volume_Å³": 18.2, "moment_μB": 0.0}, "jump_Å": 2.28, "neighbours_left_behind": 4, "other_atoms_that_moved_over_1_Å": ["Ta 1.6"], "band": [[0.0, 0.0], [0.1, 0.13], [0.2, 0.47], [0.2, 0.68], [0.4, 0.49], [0.8, 0.49], [1.3, 0.41], [1.7, 0.66], [2.1, 0.45], [2.3, 0.35]], "other_bands'_tops_eV": ["0.68", "0.73", "1.36 (unfinished)"], "proposed_paths_that_gave_no_band": 1, "moved_with_spin": false, "rise_in_the_cell's_pressure_from_start_to_top_GPa": 0.07}}], "run_times": ["a search for paths on the learned potential PET-MAD-S 1.6 (101 atoms): 2,086 s on 16 vCPUs (Intel Xeon).", "r²SCAN relaxations and elastic bands in our DFT code, for a guest in a void, 12 runs (101 atoms): 47 to 101 s each on one H100.", "searches for saddles and their ends with a learned potential, and not DFT, 6 runs (101 atoms): 48 to 116 s each on one shared H100.", "searches for lower electronic states, and single points in r²SCAN, PBEsol and RPBE, in our DFT code, 7 runs (100 to 101 atoms): 65 to 160 s each on one H100.", "r²SCAN relaxation of an element's crystal in our DFT code (4 atoms): 27 s on 8 vCPUs (AMD EPYC).", "PBEsol relaxation of an element's crystal in our DFT code (4 atoms): 21 s on 8 vCPUs (AMD EPYC).", "RPBE relaxation of an element's crystal in our DFT code (4 atoms): 36 s on 8 vCPUs (AMD EPYC).", "searches for lower electronic states, and single points in r²SCAN, PBEsol and RPBE, in our DFT code, 2 runs (100 atoms): 51 to 53 s each on one H200."]}